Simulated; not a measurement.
{"formula": "Ba2IrO6", "space_group": "P6_3mc", "property": "surface energy and work function", "of": {"face": "(0 0 0 1)", "terminations": ["BaO3, with Ir at 1.03 Å beneath it as cut", "Ba, with 3 O at 0.29 Å beneath it as cut"]}, "method": {"name": "r²SCAN on a slab", "program": "dft", "known_error": "In our r²SCAN tests on four faces of Fe and Ni, work functions were 0.25 to 1.0 eV too low, and Fe's mean surface energy matched measurement; other magnets' are untested."}, "notes": ["The slab was started in the crystal's magnetic order, and no other was tried at the face.", "The surface stress is rough: in our test on one face of a metal, it went from 0.8 to 1.9 N/m with the mesh and the thickness.", "The moments are sizes, for each element's outermost atoms, however deep those lie. Each is within a sphere whose radius is about 0.4 of its atom's shortest bond, so a change in that bond at the face changes the value by that alone.", "The cut breaks 21.1 Ba–O (2.83 to 2.90 Å) bonds per nm², for the two new faces together.", "The slab's two sides differ, so its energy and stress are their means, and any pair of numbers is in the order of the terminations.", "The slab is bare and stoichiometric. A learned potential (PET-OMat) chose its cut and starting positions, from which r²SCAN relaxed it, with its middle held. A reconstruction may have been missed, and no other thickness was tried.", "The values leave out spin–orbit coupling.", "The remaining notes are on the crystal's structure and ground state.", "Without a U, r²SCAN can turn an insulating oxide or halide with moments into a metal.", "The magnetic orders were compared without spin–orbit coupling, which is strong on Ir, and can change which is lowest.", "r²SCAN can give a metal moments that are too large, or that the real one lacks, and can choose the wrong order."], "caution": "The crystal's structure or ground state is in some doubt; see the notes after the results.", "values": {"mean_surface_energy_J_per_m2": 0.41, "work_function_eV": [4.84, 4.61], "mean_tensile_surface_stress_averaged_over_directions_N_per_m": 0.7, "outer_atoms_move_out_from_slab_middle_A": [{"Ba": -0.12, "O": 0.0}, {"Ba": -0.22}], "moment_within_spheres_of_topmost_atoms_μB": [{"Ir": 0.34}, {"Ir": 0.36}], "their_moment_within_spheres_in_the_crystal_μB": [{"Ir": 0.36}, {"Ir": 0.36}]}, "structure": {"cell": {"a": 5.732, "c": 9.283}, "sites": [["Ba", "2a", 0, 0, 0], ["Ba", "2b", "1/3", "2/3", 0.2349], ["Ir", "2b", "1/3", "2/3", 0.8495], ["O", "6c", 0.1762, 0.8238, 0.7397], ["O", "6c", 0.4856, 0.5144, 0.9686]], "relaxed_in": "r²SCAN", "starting_structure": "a calculated one from the Alexandria database", "slab": {"atoms": 36, "thickness_A": 18.6, "surface_cell": {"a": 5.73, "b": 5.73, "gamma": 120.0}}}, "ground_state": {"method": "r²SCAN", "program": "dft", "energy_above_hull_meV_per_atom": 73, "magnetic_order": "ferromagnetic"}, "notes_on_the_results": {"notes": ["The remaining notes are on the crystal's structure and ground state.", "The Ir ions lie on a symmetry axis and, by a rough count from the net moment, may have their d level partly filled. Uniform strains that split it led to no clearly lower state, but no run started from a Jahn–Teller distortion that alternates from ion to ion. So r²SCAN could have missed a gap that needs such a distortion, or an order of the orbitals or charges.", "Spin–orbit coupling takes the ground state's density of states at the Fermi level from 0.38 to 0.60 per eV per atom. So large a change may come from a sharp peak, and is then unreliable."]}, "run_times": {"this_property": ["The learned potential PET-OMat, first guess at the structure, which DFT may not use (18 atoms): 7 s on 4 vCPUs (Intel Xeon).", "The learned potential PET-OMat, screening and relaxations of candidate slabs, 4 runs: from 65 s (at most 96 atoms, 1 face) to 5.0 min (at most 96 atoms, 10 faces) on 16 vCPUs (AMD EPYC), summing to 11 min.", "r²SCAN relaxation in a fixed cell, 3 runs (spin-polarised, cell with vacuum): from 75 s (36 atoms, 49 k-points, 5 steps) to 6.4 min (54 atoms, 28 k-points, 8 steps) on 16 vCPUs (AMD EPYC), summing to 11 min.", "r²SCAN single point, 6 runs (spin-polarised): from 29 s (18 atoms, 700 k-points) to 5.0 min (54 atoms, 50 k-points, cell with vacuum) on 16 vCPUs (AMD EPYC), summing to 14 min.", "Together these used 9.8 vCPU-hours.", "These runs were for 3 cuts of its faces together."]}}